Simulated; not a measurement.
{"formula": "CaPtSi", "space_group": "P2_13", "property": "phonon-limited electrical resistivity", "method": {"name": "Harmonic phonons and their coupling to the electrons by linear response in r²SCAN, without spin–orbit coupling, and then the Boltzmann equation, whose result our own script scales to the converged plasma energy", "program": "dft", "known_error": "In our tests it gave 0.35 to 1.6 times the measured resistivities of 37 compounds, and typically 0.85 times."}, "notes": ["The mesh of phonons stands for a supercell 13 Å wide. The electrons' smearing of 0.4 eV, with which the phonons were calculated, can hide a weak charge-density wave. For the sums over the Fermi surface, the phonons and their coupling were interpolated onto a much denser mesh.", "The wire is a square one along an edge of the cubic cell, whose walls scatter every electron diffusely. Wires in other directions may differ: in our two tests on cubic metals, they gave up to 7% more in NiAl, and about twice as much in ReO₃.", "The mean free path isn't scaled to the converged plasma energy, and its convergence with the mesh for the Fermi surface wasn't checked. With an eighth of the points on the mesh for the Fermi surface, the resistivity comes out within 1%, and the wire's differs by under 1%. The full mesh's density of states is within 3% of the converged one. The phonons' own mesh wasn't refined.", "Spin–orbit coupling is left out, which may matter with Pt.", "In our tests on 20 superconductors, λ in r²SCAN was typically 1.5 times the value inferred from experiment."], "caution": "The crystal's structure or ground state is in some doubt; see the notes after the results.", "values": {"resistivity_300K_microohm_cm": 27, "resistivity_rise_300K_percent_per_K": 0.37, "resistivity_77K_microohm_cm": 4.4, "resistivity_of_8nm_wire_along_best_of_three_axes_300K_microohm_cm": 58, "current_weighted_mean_free_path_300K_nm": 14, "drude_lifetime_300K_fs": 22, "electronic_thermal_conductivity_by_wiedemann_franz_300K_W_per_m_K": 27, "plasma_energy_eV": 2.9, "root_mean_square_fermi_speed_1e6_m_per_s": 0.62, "states_of_both_spins_at_fermi_level_per_eV_per_atom": 0.18, "electron_phonon_coupling_lambda": 0.2, "transport_electron_phonon_coupling": 0.2, "phonon_energy_below_which_half_of_the_transport_coupling_lies_meV": 14, "phonon_energy_below_which_half_of_the_resistivity_at_77K_lies_meV": 8.4}, "structure": {"cell": {"a": 6.345}, "sites": [["Ca", "4a", 0.124, 0.124, 0.124], ["Pt", "4a", 0.8295, 0.8295, 0.8295], ["Si", "4a", 0.4172, 0.4172, 0.4172]], "relaxed_in": "r²SCAN", "starting_structure": "a calculated one from the Materials Project"}, "ground_state": {"method": "r²SCAN", "program": "dft", "energy_above_hull_meV_per_atom": 0, "magnetic_order": "none"}, "notes_on_the_results": {"notes": ["In μΩ cm, the resistivity is 1207 times the transport coupling, λ_tr, over the square of the plasma energy in eV, times 0.94 for how fully 300 K excites the phonons, and times 1.00 for the rest: the current favours the states that scatter least, and the bands change within kT of the Fermi level. The rise with temperature and the value at 77 K are by Ziman's formula, which at 77 K lay 10 to 80% above the full Boltzmann equation in our tests.", "The remaining notes are on the crystal's structure and ground state.", "Only estimates put some other structures of this formula higher, so one may still be lower. They rest partly on a stored DFT result in the DFT code's r²SCAN+rVV10, shifted by a fit to the scale of the DFT code's r²SCAN, and partly on a structure that a learned potential relaxed, and DFT didn't."]}, "run_times": {"this_property": ["r²SCAN single point, 2 runs (12 atoms): 8 s (54 k-points) and 20 s (432 k-points) on 4 vCPUs (AMD EPYC).", "r²SCAN relaxation (12 atoms, 250 k-points, 3 steps): 11 s on 16 vCPUs (AMD EPYC).", "r²SCAN DFPT electron–phonon coupling with its ground state, Boltzmann resistivity and Eliashberg equations (12 atoms, 6×6×6 k-mesh, 2×2×2 q-mesh, 14×14×14 fine k- and q-mesh): 5.7 min on 60 vCPUs (Intel Xeon).", "Together these used 5.8 vCPU-hours."]}}